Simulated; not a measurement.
{"formula": "Cu2CdGeSe2S2", "space_group": "Fmm2", "property": "surface energy and band edges", "of": {"face": "(0 1 0)", "termination": "half a plane of Cu, with Se at 0.14 Å beneath it as cut"}, "method": {"name": "r²SCAN on a slab, with HSE06 for the band edges that are marked so", "program": "dft", "known_error": "In our tests on ten faces, ionisation energies were on average 0.4 eV off in HSE06 and 0.8 in r²SCAN, and up to 1.1 and 1.7 too low (MgO), and seven faces' affinities 0.3 and 0.4 eV off on average, and up to 0.9 and 1.2; the surface energy is untested."}, "notes": ["The cut leaves half of one plane on each side, and a face that ends in a whole plane can have very different values.", "The cut breaks 4.7 Cd–Se (2.64 Å), 4.7 Cu–S (2.29 Å) and 4.7 Cu–Se (2.43 Å) bonds per nm², for the two new faces together.", "The slab is bare and stoichiometric. A learned potential (PET-OMat) chose its cut and starting positions, from which r²SCAN relaxed it, with its middle held. A reconstruction may have been missed.", "The remaining notes are on the crystal's structure and ground state.", "r²SCAN puts Cu's and Ag's filled d levels too high, so such a compound's gap is typically 0.6 to 1.1 eV too narrow, and can close."], "caution": "Some of these results are doubtful; see the notes after them.", "structure": {"cell": {"a": 7.944, "b": 7.976, "c": 10.792}, "sites": [["Cu", "8b", 0.25, 0.25, 0], ["Cd", "4a", 0, 0, 0.228], ["Ge", "4a", 0, 0, 0.7329], ["Se", "8c", 0, 0.2324, 0.8714], ["S", "8d", 0.2248, 0, 0.6024]], "relaxed_in": "r²SCAN", "starting_structure": "a calculated one from the Open Quantum Materials Database", "slab": {"atoms": 40, "thickness_A": 19.9, "surface_cell": {"a": 6.7, "b": 6.7, "gamma": 107.3}}}, "values": {"surface_energy_J_per_m2": 0.59, "ionisation_energy_eV": 5.35, "electron_affinity_eV": 4.87, "ionisation_energy_hse06_eV": 5.91, "electron_affinity_hse06_eV": 4.69, "gap_at_face_eV": 0.48, "tensile_surface_stress_averaged_over_directions_N_per_m": 0.1, "outer_atoms_move_out_from_slab_middle_A": {"Cu": -0.76}}, "ground_state": {"method": "r²SCAN", "program": "dft", "energy_above_hull_meV_per_atom": 16, "magnetic_order": "none"}, "notes_on_the_results": {"notes": ["Another cut of this face, which the learned potential puts about as low or lower, wasn't calculated to the end or failed a check."]}, "run_times": {"this_property": ["The learned potential PET-OMat, first guess at the structure, which DFT may not use (8 atoms): 9 s on 4 vCPUs (AMD EPYC).", "The learned potential PET-OMat, screening and relaxations of candidate slabs, 4 runs (at most 128 atoms): from 38 s (1 face) to 4.9 min (13 faces) on 16 vCPUs, summing to 7.2 min.", "r²SCAN single point, 16 runs: from 20 s (48 atoms, 6 k-points, cell with vacuum) to 6.4 min (80 atoms, 54 k-points, cell with vacuum) on 16 vCPUs (AMD EPYC), summing to 21 min.", "r²SCAN single point, 4 runs: from 23 s (8 atoms, 175 k-points) to 33 s (24 atoms, 9 k-points, cell with vacuum) on 4 vCPUs (AMD EPYC), summing to 1.8 min.", "r²SCAN relaxation in a fixed cell, 4 runs (cell with vacuum): from 38 s (24 atoms, 16 k-points, 5 steps) to 5.2 min (80 atoms, 12 k-points, 8 steps) on 16 vCPUs (AMD EPYC), summing to 9.9 min.", "r²SCAN single point with band energies, 2 runs (cell with vacuum): 69 s (40 atoms, 25 k-points, bands at 20 k-points) and 4.1 min (80 atoms, 15 k-points, bands at 17 k-points) on 16 vCPUs (AMD EPYC).", "r²SCAN single point with band energies (8 atoms, 5×5×5 k-mesh, bands at 1 k-point): 7 s on 4 vCPUs (AMD EPYC).", "HSE06 single point with band energies (8 atoms, 5×5×5 k-mesh, bands at 2 k-points): 49 s on 16 vCPUs (AMD EPYC).", "HSE06 single point, 2 runs (cell with vacuum): 56 s (24 atoms, 9 k-points) and 4.4 min (48 atoms, 6 k-points) on 16 vCPUs (AMD EPYC).", "Together these used 13 vCPU-hours.", "These runs were for 5 cuts of its faces together."]}}